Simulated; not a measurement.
{"formula": "YMgCuAu", "space_group": "F-43m", "property": "orbital make-up of the electronic states", "method": {"name": "r²SCAN, with Löwdin's projections of the states", "program": "our DFT code", "known_error": "In our tests on 61 crystals, our DFT code and VASP agreed within 0.05 eV on a centre and 1 point on a share nine times in ten, but another choice of orbitals often changes a share by 10 to 60% of itself, and typically moves a centre by 0.1 eV, or by 0.3 for an early metal's d and 0.7 for a metal's p."}, "notes": ["Our DFT code projects the states on free atoms' orbitals, made orthogonal by Löwdin's method, and our own script averages over energy, so counts and shares are approximate.", "A shell's centre is the mean energy of the middle 80% of its filled states, over all its element's atoms, and its marks are the means around their 10% and 90% points. Its count includes its share of the bonds, so a formally empty shell has one too.", "Energies are from the Fermi level, and states are counted down to −12 eV, or −17 for Y 4d. A shell may have gaps between its marks, so its centre is a mean and needn't be a level. Weight in a distant band can pull a mark far out, and the centre too.", "Densities of states are of both spins, and are converged to about 5%, except beside narrow peaks and in dips. Those at the Fermi level are averaged over about 0.1 eV, so beside a steep edge they take in its tail.", "The d shell of Y is wide enough to take in part of the neighbours' states, so its weight in the filled states and at the Fermi level can be too high.", "These states are calculated without spin–orbit coupling, which would split Au 5d."], "caution": "Some of these results are doubtful; see the notes after them.", "structure": {"cell": {"a": 6.77}, "sites": [["Y", "4a", 0, 0, 0], ["Mg", "4b", 0.5, 0.5, 0.5], ["Cu", "4c", 0.25, 0.25, 0.25], ["Au", "4d", 0.75, 0.75, 0.75]], "relaxed_in": "r²SCAN", "starting_structure": "a calculated one from the Alexandria database"}, "values": {"filled_shells": {"Y 4d": {"electrons_per_atom": 2.6, "centre_eV": -2.32, "lower_mark_eV": -5.4, "upper_mark_eV": -0.2}, "Cu 3d": {"electrons_per_atom": 9.8, "centre_eV": -2.88, "lower_mark_eV": -3.3, "upper_mark_eV": -2.5}, "Au 5d": {"electrons_per_atom": 9.6, "centre_eV": -5.08, "lower_mark_eV": -5.5, "upper_mark_eV": -4.3}}, "states_at_the_fermi_level_per_eV_per_atom": 0.55, "mean_states_per_eV_per_atom_in_ranges_from_the_fermi_level": {"−1.5 to 0 eV": 0.43, "−0.3 to 0 eV": 0.59, "0 to 0.3 eV": 0.57, "0 to 1.5 eV": 0.36}, "shares_at_the_fermi_level_percent": {"Y 4d": 52, "Cu 3d": 5, "Au 5d": 3, "the rest": 40}, "states_at_the_fermi_level_per_eV_per_atom_of_its_element": {"Y 4d": 1.14, "Cu 3d": 0.1, "Au 5d": 0.074}}, "ground_state": {"method": "r²SCAN", "program": "our DFT code", "energy_above_hull_meV_per_atom": 74, "magnetic_order": "none"}, "notes_on_the_results": {"notes": ["Within 1.5 eV of the Fermi level the density of states, per eV and atom and averaged over about 0.1 eV, is highest (0.66) at −0.30 eV. It stays above half of that from −0.97 to +0.58 eV. Within 1.5 eV of the Fermi level it is lowest (0.20) at +0.95 eV.", "The rest of the states lies in shells that aren't named, such as most elements' outer s, or in no orbital, as between the atoms. At the Fermi level it is so large that the named shells are a poor description. Most metals' empty p shells aren't projected on, so their neighbours' counts and shares take in part of that weight."]}, "run_times": {"this_property": ["Our DFT code, r²SCAN single point with density of states (4 atoms, 9×9×9 k-mesh, 17×17×17 k-mesh for the density of states): 17 s on 4 vCPUs (AMD EPYC)."]}}